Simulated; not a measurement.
{"formula": "BaCuScS3", "space_group": "Cmcm", "property": "point defect", "of": {"defect": "La on Ba's site"}, "method": {"name": "DD-RSH-CAM supercell at one k-point, with the atoms held where r²SCAN left them after a search in PBEsol, and corrected for its size", "program": "VASP 6.6.1, with our DFT code for the band gap and the permittivities, and pydefect 0.10.1 for the correction", "known_error": "Seventeen donors' levels were 0.19 eV from measured ones on average, but the six deeper than 0.1 eV were 0.4 off and the worst 1.7."}, "notes": ["Charges from +1 to −1 were calculated, in a supercell of 60 atoms whose images lie 9.8 Å apart. There, at one mean-value k-point, away from Γ, VASP relaxed ten defect structures with PBEsol, and then, with r²SCAN, the best at each charge that the defect held. A relaxation stops, often at its first step in the second functional, once it is predicted to gain under 4 meV more in the first or 8 meV in the second, and that gain is counted. One that runs out of steps may have up to 50 meV left. The size correction (after Kumagai and Oba) uses a static permittivity of 13.6 to 19.8 by axis.", "VASP then ran DD-RSH-CAM on two of the defect's structures and on the perfect cell, with the atoms held. Those are the states that were stable in r²SCAN or might become so, with any other spin that lay lowest in PBEsol but that neither of the two could hold, and the hybrid hasn't tested any other charge. The valence-band top is the perfect cell's highest level, moved by r²SCAN's step from its k-point to the true top, and the gap of 2.2 eV is DD-RSH-CAM's by our DFT code. DD-RSH-CAM's share of exact exchange falls from 100% at short range to 14% at long range, which is the inverse of the crystal's electronic permittivity, and is half way between at 0.4 Å. In our tests DD-RSH-CAM gives Cu₂O its measured gap, but makes those of CuCl, CuBr and CuI 0.5 to 0.8 eV too wide.", "The remaining notes are on the crystal's structure and ground state.", "r²SCAN puts Cu's and Ag's filled d levels too high, so such a compound's gap is typically 0.6 to 1.1 eV too narrow, and can close."], "caution": "Some of these results are doubtful; see the notes after them.", "structure": {"cell": {"a": 3.894, "b": 13.446, "c": 9.804}, "sites": [["Ba", "4c", 0, 0.256, 0.25], ["Cu", "4c", 0, 0.5329, 0.25], ["Sc", "4a", 0, 0, 0], ["S", "4c", 0, 0.9375, 0.25], ["S", "8f", 0, 0.3732, 0.5544]], "relaxed_in": "r²SCAN", "starting_structure": "a calculated one from the Materials Project"}, "values": {"stable_charges": null, "transition_levels": null}, "ground_state": {"method": "r²SCAN", "program": "our DFT code", "energy_above_hull_meV_per_atom": 0, "magnetic_order": "none"}, "notes_on_the_results": {"notes": ["Its levels in DD-RSH-CAM aren't settled, since at a charge of 0 a carrier has a wide orbital, which in so small a cell gains up to 0.2 eV too much by exchange with itself.", "Counting from the valence-band top, the study from r²SCAN's energies, in HSE06's gap of 1.8 eV, has (+1/0) shallow, about 0.032 eV from the conduction-band bottom by a hydrogen-like model.", "These further numbers aren't settled. By DD-RSH-CAM's own states, at +1 and 0, (+1/0) lies 0.04 eV below the conduction-band bottom. The energy of so spread an electron depends on the cell. At its one k-point, the perfect crystal's lowest empty level lies 0.39 eV above the conduction-band bottom, and the electron gains up to 0.24 eV by exchange with itself."]}, "run_times": {"this_property": ["Our DFT code, r²SCAN DFPT permittivity and Born charges with their ground state (12 atoms, 96 k-points, further k-points of its own for the field's response): 29 s on 16 vCPUs (AMD EPYC).", "Our DFT code, RPA@r²SCAN dielectric matrix at one q-point with its ground state (12 atoms, 3 k-points, 1,071 empty bands, 150 eV screening cutoff): 25 s on 16 vCPUs (AMD EPYC).", "Our DFT code, DD-RSH-CAM single point (12 atoms, 81 k-points): 2.9 min on 16 vCPUs (AMD EPYC).", "Our DFT code, DD-RSH-CAM's screened stand-in single point with band energies (12 atoms, 81 k-points, bands at 1 k-point): 2.7 min on 16 vCPUs (AMD EPYC).", "Our DFT code, r²SCAN single point (12 atoms, 48 k-points): 8 s on 4 vCPUs (AMD EPYC).", "Our DFT code, HSE06 single point with band energies (12 atoms, 81 k-points, bands at 1 k-point): 2.0 min on 16 vCPUs (AMD EPYC).", "Our DFT code, r²SCAN single point with band energies (12 atoms, 96 k-points, bands at 4 k-points): 14 s on 4 vCPUs (AMD EPYC).", "Our DFT code, r²SCAN DFPT Γ-point phonons, permittivity and Born charges with their ground state (12 atoms, 96 k-points, further k-points of its own for the field's response): 51 s on 16 vCPUs (AMD EPYC).", "pydefect, finite-size charge corrections, 10 runs: 2 to 3 s each on 4 vCPUs, summing to 21 s.", "Its runs, timed or not, include those on the perfect crystal, and the semilocal search for the defect's structures."]}}